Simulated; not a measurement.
{"formula": "HgCdAt4", "space_group": "P-4m2", "property": "effective masses", "method": {"name": "r²SCAN+rVV10 without spin–orbit coupling or phonons, as the bare bands' conductivity masses, averaged over each edge's carriers at 300 K", "program": "The DFT code and BoltzTraP2 26.3.1", "known_error": "In our tests on two lead chalcogenides, of whose gaps spin–orbit coupling takes much, masses without it were about four times the measured ones or more."}, "notes": ["A carrier's mass is the harmonic mean over directions.", "The distance to the next band is the least at one k-point, among the states within 0.1 eV of the edge.", "Spin–orbit coupling splits a degenerate valence top, and can make the holes' density-of-states mass lighter.", "The remaining notes are on the crystal's structure and ground state.", "Nearly all the compounds of At from which the hull is built are copies of like elements' compounds, so a missing competing phase is likelier than usual.", "Spin–orbit coupling, left out unless a result names it, is strong in At. In our r²SCAN tests it raised four astatides' formation energies by 0.2 eV per At atom, lowered KAtF₄'s by as much, and narrowed the astatides' gaps by up to 0.9 eV.", "The ground state's two gaps alone don't show whether spin–orbit coupling has inverted the bands.", "Without spin–orbit coupling, a narrow gap in r²SCAN+rVV10 of a compound of Sb, Te, Hg or Tl can be too wide as well as too narrow.", "With spin–orbit coupling a gap in r²SCAN+rVV10 is usually too narrow, unless the bands are inverted, so it needn't be nearer the real one than the gap without."], "caution": "Some of these results are doubtful; see the notes after them.", "values": {"electron_mass_mₑ": 0.15, "electron_masses_by_direction_mₑ": {"in the ab plane": 0.14, "along c": 0.19}, "electron_density_of_states_mass_mₑ": 0.14, "effective_density_of_conduction_states_at_300_K_per_cm3": 1.4e+18, "conduction_bottom_at": "Γ", "distance_to_the_next_conduction_band_eV": 1.69, "hole_mass_mₑ": 0.98, "hole_masses_by_direction_mₑ": {"in the ab plane": 0.87, "along c": 1.3}, "hole_density_of_states_mass_mₑ": 2.0, "effective_density_of_valence_states_at_300_K_per_cm3": 7e+19, "valence_top_at": "Γ", "distance_to_the_next_valence_band_eV": 0.0}, "structure": {"cell": {"a": 4.492, "c": 12.872}, "sites": [["Hg", "1a", 0, 0, 0], ["Cd", "1c", 0.5, 0.5, 0.5], ["At", "2g", 0, 0.5, 0.1433], ["At", "2g", 0, 0.5, 0.6418]], "relaxed_in": "r²SCAN+rVV10", "starting_structure": "a guess, made by putting other elements into another crystal's structure, with its cell estimated from like compounds, by learned potentials and a fit to DFT's volumes"}, "ground_state": {"method": "r²SCAN+rVV10", "program": "dft", "energy_above_hull_meV_per_atom": 13, "magnetic_order": "none"}, "notes_on_the_results": {"notes": ["Spin–orbit coupling, which is left out, takes much of HSE06's gap, so the real masses may be far from these, and even several times lighter.", "Two bands meet at the valence top, to within 5 meV.", "Spin–orbit coupling may invert these bands, which would make these masses false."]}, "run_times": {"this_property": ["r²SCAN+rVV10 single point with band energies (6 atoms, 32 k-points, bands at 30 k-points): 44 s on 4 vCPUs (Intel Xeon).", "r²SCAN+rVV10 single point with band energies, 5 runs (6 atoms, 32 k-points): from 27 s to 81 s (both of those: bands at 320 k-points) on 16 vCPUs, summing to 3.4 min.", "BoltzTraP2, band interpolation and Boltzmann transport (6 atoms, 5 bands, 449 irreducible k-points): 10 s on 4 vCPUs (AMD EPYC).", "Together these used 58 vCPU-minutes."]}}